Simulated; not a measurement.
{"formula": "Y3CuSiS7", "space_group": "P6_3", "property": "spontaneous polarisation and its reversal", "method": {"name": "r²SCAN, with a search for a non-polar structure from which the Berry phase could be followed, at 0 K", "program": "The DFT code, with our own scripts for that search", "known_error": "In our tests on eight crystals a second program repeated the reference's energy within about 4 meV per atom, but those references all had sound paths to their crystals, and lay less than 200 meV per atom above them."}, "notes": ["The reference was relaxed with its symmetry held, and is given with its own axes, origin and order of sites.", "Of three far references that were found, DFT was given only the two that a learned potential, PET-OMat, chose after relaxing each itself. No value here is the potential's.", "The remaining notes are on the crystal's structure and ground state.", "r²SCAN puts Cu's and Ag's filled d levels too high, so such a compound's gap is typically 0.6 to 1.1 eV too narrow, and can close."], "caution": "Some of these results are doubtful; see the notes after them.", "structure": {"cell": {"a": 9.887, "c": 5.704}, "sites": [["Y", "6c", 0.1291, 0.3574, 0], ["Cu", "2a", 0, 0, 0.4558], ["Si", "2b", "1/3", "2/3", 0.5892], ["S", "2b", "1/3", "2/3", 0.2209], ["S", "6c", 0.0941, 0.2565, 0.4713], ["S", "6c", 0.1072, 0.5835, 0.7375]], "relaxed_in": "r²SCAN", "starting_structure": "a calculated one from the Materials Project"}, "values": {"spontaneous_polarisation_μC_per_cm2": null, "switching_barrier_upper_bound_meV_per_atom": null, "polar_well_depth_upper_bound_meV_per_atom": null, "ideal_switching_field_upper_bound_MV_per_cm": null, "reference_energy_above_the_crystal_meV_per_atom": 326, "reference_structure": {"space_group": "C2/c", "cell": {"a": 10.487, "b": 16.64, "c": 5.669, "beta": 95.03}, "sites": [["Y", "4e", 0, 0.6899, 0.25], ["Y", "8f", 0.2455, 0.4034, 0.2165], ["Cu", "4e", 0, 0.5006, 0.25], ["Si", "4e", 0, 0.1162, 0.25], ["S", "4a", 0, 0, 0], ["S", "4c", 0.25, 0.25, 0], ["S", "4e", 0, 0.3661, 0.25], ["S", "8f", 0.1035, 0.1894, 0.4945], ["S", "8f", 0.1849, 0.4344, 0.7343]]}}, "ground_state": {"method": "r²SCAN", "program": "dft", "energy_above_hull_meV_per_atom": 0, "magnetic_order": "none"}, "notes_on_the_results": {"notes": ["No polarisation or barrier is given. The reference is a non-polar structure halfway to the reversed crystal, but it has no gap, or one under 0.15 eV, in r²SCAN (whose gaps are usually too narrow). Each atom is taken straight to a nearby place of its kind in the reversed copy, so routes on which a group turns far, and most on which layers slide, aren't tried.", "The reference lies so high that it says little of how firmly the crystal is polar, and no depth is given for the polar well.", "The search went on to far references, which take a large shear, or a shift of over 1.2 Å for some atom or 0.56 Å as a root mean square. Their paths' values are printed only for comparison, since a real crystal may well not switch by so long a route.", "A far one, in space group P6_322, lies 312 meV per atom above the crystal. Its unrelaxed path's barrier is 312 meV per atom, and it carries 13.9 μC/cm².", "A far one, in space group P6_3/m, lies 303 meV per atom above the crystal. Its unrelaxed path's barrier is 319 meV per atom, and it carries 42.3 μC/cm²."]}, "run_times": {"this_property": ["r²SCAN relaxation, 8 runs (24 atoms): from 7 s (20 k-points, 2 steps) to 2.8 min (24 k-points, 13 steps) on 16 vCPUs, summing to 5.2 min.", "r²SCAN single point with band energies, 6 runs (24 atoms): from 10 s (20 k-points, bands at 41 k-points) to 38 s (54 k-points, bands at 171 k-points) on 16 vCPUs (AMD EPYC), summing to 2.1 min.", "r²SCAN single point with band energies, 2 runs (24 atoms): 13 s (20 k-points, bands at 13 k-points) and 36 s (54 k-points, bands at 3 k-points) on 4 vCPUs (AMD EPYC).", "The learned potential PET-OMat, screening of polarisation-switching paths (24 atoms, 3 paths): 16 s on 4 vCPUs (Intel Xeon).", "r²SCAN single point (24 atoms, 128 k-points): 10 s on 16 vCPUs (AMD EPYC).", "r²SCAN single point with Berry-phase polarisation, 22 runs (24 atoms): from 69 s to 2.4 min (both of those: 63 k-points) on 4 vCPUs (AMD EPYC), summing to 39 min.", "Together these used 4.7 vCPU-hours."]}}